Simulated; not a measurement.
{"formula": "Ca2PtZn4Ga3", "space_group": "P-4m2", "property": "plasma frequency and Fermi velocity", "method": {"name": "r²SCAN", "program": "The DFT code and BoltzTraP2 26.3.1", "known_error": "In our tests on 28 metals, its plasma frequencies missed the measured ones by 13% in the median and were mostly too high, most of all in the magnets Fe and FeSn, at 1.7 and 2.6 times the measured."}, "notes": ["BoltzTraP2 interpolated the bands from 702 irreducible k-points. The sums over the Fermi surface are at 300 K, without spin–orbit coupling. The plasma frequency is Drude's, unscreened. All electrons are taken to have one mean free path λ, which isn't calculated. Correlations that make electrons heavier are left out."], "structure": {"cell": {"a": 4.195, "c": 10.613}, "sites": [["Ca", "2g", 0, 0.5, 0.2464], ["Pt", "1a", 0, 0, 0], ["Zn", "1c", 0.5, 0.5, 0.5], ["Zn", "1d", 0, 0, 0.5], ["Zn", "2g", 0, 0.5, 0.8665], ["Ga", "1b", 0.5, 0.5, 0], ["Ga", "2g", 0, 0.5, 0.6356]], "relaxed_in": "r²SCAN", "starting_structure": "a calculated one from the Alexandria database"}, "values": {"plasma_frequency_eV": 5.25, "rms_fermi_velocity_1e5_m_per_s": 6.89, "resistivity_times_mean_free_path_1e-16_ohm_m2": 13.3, "lowest_plasma_frequency_eV": 3.88, "highest_plasma_frequency_eV": 5.81, "resistivity_times_mean_free_path_along_best_axis_1e-16_ohm_m2": 11.0, "resistivity_times_mean_free_path_along_worst_axis_1e-16_ohm_m2": 23.3}, "ground_state": {"method": "r²SCAN", "program": "dft", "energy_above_hull_meV_per_atom": 70, "magnetic_order": "none"}, "notes_on_the_results": {"notes": ["The plasma frequency is 5.81 eV in the ab plane and 3.88 along c, with a root mean square of 5.25. On their own k-mesh, these sums have 0.41 states per eV and atom at the Fermi level.", "The resistivity times λ is 11.0 × 10⁻¹⁶ Ω m² in the ab plane and 23.3 along c, with a harmonic mean of 13.3."]}, "run_times": {"this_property": ["r²SCAN single point with band energies (10 atoms, 256 k-points, bands at 50 k-points): 25 s on 4 vCPUs (AMD EPYC).", "r²SCAN single point with band energies, 6 runs (10 atoms, 256 k-points): from 15 s (bands at 126 k-points) to 34 s (bands at 320 k-points) on 16 vCPUs (AMD EPYC), summing to 2.5 min.", "BoltzTraP2, band interpolation and Boltzmann transport, 4 runs (10 atoms, 7 bands): from 12 s (126 irreducible k-points) to 19 s (702 irreducible k-points) on 4 vCPUs (AMD EPYC), summing to 58 s.", "Together these used 45 vCPU-minutes."]}}